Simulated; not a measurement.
{"formula": "Sc2HfAl3", "space_group": "Imma", "property": "magnetic ground state among collinear orders", "method": {"name": "r²SCAN", "program": "dft", "known_error": "On metals with no moment on V to Ni or in an f shell in our tests, it told rightly whether a magnet has a net moment or is an antiferromagnet in 4 of 7, gave moments to 7 of 18 that have no magnetic order, and made weak magnets' moments several times too large. Its competing phases and elements may have used any of our builds. Put on one zero, their energies agreed within 0.13 meV per atom in nine of ten, but about one magnetic run in fifty ended in another state."}, "notes": ["The moments are spins alone, and a site's is that within a sphere whose radius is about 0.4 of its atom's shortest bond.", "A label such as Sc1 counts that element's sites, in the structure's order.", "The values with spin–orbit coupling rest on a further run, with no atom moved and the spins started along c. All the others leave it out.", "The polarisation is averaged over about 0.1 eV."], "caution": "Some of these results are doubtful; see the notes after them.", "values": {"magnetic_order": "ferromagnetic", "kind_of_order_is_decided_in_this_method": false, "net_moment_μB_per_formula_unit": 0.79, "magnetisation_T": 0.081, "site_moments_μB": {"Sc1": 0.27, "Sc2": 0.21, "Hf": 0.06}, "spin_polarisation_at_fermi_level_percent": 27, "with_spin_orbit": {"sizes_of_spin_moments_μB": {"Sc": 0.24}, "net_spin_moment_μB_per_formula_unit": 0.75}, "without_it_on_the_same_k_points": {"sizes_of_spin_moments_μB": {"Sc": 0.24}, "net_spin_moment_μB_per_formula_unit": 0.76}, "list_of_orders": [{"order": "parallel spins", "energy_meV_per_magnetic_atom": 0}, {"order": "spins opposed in none of the Sc1–Sc2 pairs at 3.01 Å, none of the Sc1–Sc1 pairs at 3.02 Å and half of the Sc2–Sc2 pairs at 4.17 Å", "energy_meV_per_magnetic_atom": 0.8}, {"order": "spins opposed in none of the Sc1–Sc2 pairs at 3.01 Å, none of the Sc1–Sc1 pairs at 3.02 Å and all of the Sc2–Sc2 pairs at 4.17 Å", "energy_meV_per_magnetic_atom": 1.2}]}, "structure": {"cell": {"a": 4.272, "b": 8.349, "c": 12.806}, "sites": [["Sc", "4e", 0, 0.25, 0.1668], ["Sc", "4e", 0, 0.25, 0.4988], ["Hf", "4e", 0, 0.25, 0.8337], ["Al", "4a", 0, 0, 0], ["Al", "8h", 0, 0.0042, 0.6678]], "relaxed_in": "r²SCAN", "starting_structure": "a calculated one from the Alexandria database"}, "ground_state": {"method": "r²SCAN", "program": "dft", "energy_above_hull_meV_per_atom": 46}, "notes_on_the_results": {"notes": ["By their coarse meshes of k-points, the list's energies can be several meV off.", "The magnetic order is undecided, since the lowest states are too close to rank with confidence. One of them has opposed spins and no net moment, and the values are for another. DFT often gives a metal weak moments that the real one lacks, so this one's may not be real.", "This is the lowest state found from 21 collinear starts. The list's distances and energies, per Sc, are from rougher runs with fewer k-points, on the structure relaxed from parallel spins. With the two compared states relaxed and with the full k-points, the best other state lies 0.4 meV per Sc higher. The list leaves out further states, from +9.2 up."]}}